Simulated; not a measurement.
{"formula": "SmZnTl", "space_group": "P6_3/mmc", "property": "electric field gradients and quadrupole couplings", "method": {"name": "r²SCAN", "program": "our DFT code", "known_error": "In our tests on 74 crystals, 83 quadrupole couplings of various elements lay typically 10% from the measured ones, and within 25% four times in five, though small ones can be far off."}, "notes": ["The gradients are for atoms at rest. Vzz is the tensor's principal value of largest size. A coupling is the size of eQVzz/h, for the isotope's tabulated quadrupole moment Q (Stone, IAEA, INDC(NDS)-0833, 2021).", "Spin–orbit coupling is left out, which can move the gradients at and beside Tl. In our tests it moved some heavy elements' by next to nothing, and Bi's in Bi₂Se₃ by over half.", "We haven't compared a gradient at Tl with measurement, so the known error doesn't cover it.", "In our tests on five metals of lanthanides with 4f in the core, each relaxed in both codes, our DFT code's and VASP's gradients at atoms other than the lanthanide and Pt differed by up to a quarter, and small ones and their asymmetries by more.", "Any hyperfine field from the 4f moments of Sm is left out.", "The remaining notes are on the crystal's structure and ground state.", "A real form can lie above another if it is made at high pressure or temperature. DFT can also misrank two forms, as r²SCAN puts rutile above anatase, and hcp Co above bcc.", "Sm is calculated as trivalent, with its 4f electrons held in the core, so their moment and levels are left out. Its PAW file is pslibrary's, regenerated with an added f projector that was set by agreement with VASP.", "The ground state's values with spin–orbit coupling are our DFT code's without it, plus the changes that VASP finds in r²SCAN, since our DFT code can't add it with our PAW files that hold 4f electrons in the core."], "caution": "Some of these results are doubtful; see the notes after them.", "structure": {"cell": {"a": 4.667, "c": 7.591}, "sites": [["Sm", "2a", 0, 0, 0], ["Zn", "2c", "1/3", "2/3", 0.25], ["Tl", "2d", "1/3", "2/3", 0.75]], "relaxed_in": "r²SCAN", "starting_structure": "a calculated one from the Materials Project"}, "values": {"sites": {"Sm": {"Vzz_1e21_V_per_m2": null}, "Zn": {"Vzz_1e21_V_per_m2": 5.7, "asymmetry": 0.0, "Vzz_axis": "along c", "isotope": "67Zn", "quadrupole_coupling_size_MHz": 16.8, "highest_NQR_line_MHz": 5.04}, "Tl": {"Vzz_1e21_V_per_m2": 12.5, "asymmetry": 0.0}}}, "ground_state": {"method": "r²SCAN", "program": "our DFT code", "energy_above_hull_meV_per_atom": 48, "magnetic_order_without_4f_moments": "none"}, "notes_on_the_results": {"notes": ["In 10²¹ V/m², Vzz comes out as −4.19 (asymmetry 0.00) at Sm. That isn't given as a value, since the 4f electrons are frozen as a round shell, which leaves out their own gradient.", "At Tl, a coarser mesh of k-points may change the gradient by up to a quarter, or by 0.04 × 10²¹ V/m² where it is small.", "The remaining notes are on the crystal's structure and ground state.", "The crystal lies 48 meV per atom above another structure of this formula, one from OQMD in space group P6_3mc."]}, "run_times": {"this_property": ["Our DFT code, r²SCAN single point with electric field gradients, 2 runs (6 atoms): 15 s (1,764 k-points) and 23 s (3,300 k-points) on 4 vCPUs (AMD EPYC)."]}}